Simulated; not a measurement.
{"step": "SiHCl3* → SiCl3* + H*", "covered_by": "CH3*, 12 in the cell, or 7.8 a nm²", "face": "NbSi₂(10-12)", "about": "Part of a network of reactions for the thermal atomic layer deposition of NbSi2 on itself. The slab was cut from the crystal at rev-vdW-DF2's lattice (a = 4.810, c = 6.607 Å), and is 7.6 Å thick, with its lowest 52% of atoms held and Si outermost. In rev-vdW-DF2 it had the lowest surface energy, by only 1 to 3%, of 24 endings of 6 low-index faces that aren't polar, each in its smallest cell, at chemical potentials midway between those of the film's equilibria with its two neighbouring solids. In rev-vdW-DF2's tests of this slab with Cl, CO and an adatom, a finer k-mesh than the energies' moved an energy of adsorption by up to 0.006 eV (0.5%), a wider cell (where the site was the same) by 0.01 eV (1.0%), and more held layers by 0.03 eV (2.5%), where the percentages are of those energies' mean size.", "method": "Plane-wave PAW DFT in our DFT code. rev-vdW-DF2 made the structures and vibrations, from starts that learned potentials proposed, and r²SCAN+rVV10, optB88-vdW and RPBE are single points on those structures. optB88-vdW is close kin to rev-vdW-DF2, so their agreement shows little. RPBE has no dispersion, so it binds large fragments too weakly, to the slab and to each other. A star marks what is adsorbed. Energies are electronic, with no zero-point energy unless they say so. PET-MAD ran with D3 dispersion. The slab is Nb27Si60, with its lowest 45 atoms held, in a cell of 1.53 nm² by 25 Å, with a dipole correction. Its k-mesh is 2×2 shifted for structures and 3×3 shifted for energies, which are extrapolated from a Gaussian smearing of 0.2 eV. Each energy had a search for lower electronic states. rev-vdW-DF2's also tested for a magnet, and the other methods have spin only where it found one. In a bond or a structure the slab's atoms are marked (s) and the layer's (l), and z is from the slab's highest atom under the layer alone. Atoms count as bonded within 1.22 times the sum of their covalent radii plus 0.1 Å, and hollows of different stacking aren't told apart. Wavenumbers are with the slab held still, so by the reduced mass the stretch of a bond to one of its atoms is too low, by up to about half where that atom is much the lighter. The layer is held still too, so the stretch of a heavy atom's bond to one of its light atoms can be several times too low. The layer's copies are spectators, and whatever the equation names is added to them. Every structure has that same count, which stay whole on the slab but are arranged anew, and its energy is taken against the layer alone, as its own search arranged it, which needn't be the lowest way. What is added can squeeze the spectators into the rest of a small cell, which can cost more than on a wide face at this coverage. Only a metal atom that is added, bare or in a complex, may bond to spectators, and not if one of its ligands is their like. Any other bond to one counts as another species, and so as another step. Whether such a layer would form, or last at a process's temperature, isn't tested here. Each reactant and product is at its lowest found, in a cell of its own with the whole layer. But SiHCl3* was sought by landing the free molecule, so a lower form may lie behind a barrier. A path may pass through such a form, and the values still count from the given one.", "the_layer_alone_in_rev-vdW-DF2": {"copies_by_their_bonds": {"C to 1 Si": 6, "C to 1 Nb and 1 Si; H to 1 Nb": 5, "C to 1 Nb": 1}, "it_rebuilds_the_face": "It moves atoms of the slab by up to about 1.5 Å."}, "search": "The learned potential PET-MAD began 18 scans and 40 guesses with the bonds half made, tried tops in 80 further arrangements of the spectators, and refined the lowest. DFT tried 2 of its lowest paths, and a lower one may exist. Moves between sites, of the spectators too, are taken to be faster than the step.", "known_errors": ["Against 15 barriers of small molecules on Ru, Rh, Ir and NiAl, derived from measurements (three are those of functionals that match molecular beams, one of them RPBE), the mean absolute error was 0.41 eV (46% of the mean size) in rev-vdW-DF2, 0.50 (55%) in r²SCAN+rVV10, 0.35 (39%) in optB88-vdW and 0.16 (18%) in RPBE. On average rev-vdW-DF2 put the 7 from the gas 0.56 eV (77%) too low, the 5 splittings on the surface 0.29 eV (31%) too low and the 3 recombinations 0.28 eV (22%) too high. In rev-vdW-DF2, 29 differences between them of over 0.2 eV (0.87 on average) were 58% off, and 86% had the right sign. So rev-vdW-DF2 missed our pass mark (0.2 eV and 25%, with differences under 50% off and 85% right in sign). RPBE met it. Trends between faces are barely tested. No measured case had a halogen, a precursor or a large ligand, or was on Mo or a silicide.", "That check is of clean faces. Among spectators only two values were checked, water's binding among O on Ru and CO's barrier to burning among O on Rh (with 0.44 of a layer, against the measured 0.5), and the mean absolute error was 0.18 eV (20% of the mean size) in rev-vdW-DF2, 0.33 (37%) in r²SCAN+rVV10, 0.18 (21%) in optB88-vdW and 0.27 (30%) in RPBE. These are too few for a pass.", "A lower arrangement may exist. A fragment that is no step's reactant has seldom had such a start.", "Of 161 random states and tops on covered faces, a search twice as long from another seed found one lower by over 0.1 eV for 29 (18%), by 1.12 eV at most, and only a higher one for 25. It found one for 1 of the 2 that had none.", "In 14 random cases with no spin in the narrower cells, VASP's r²SCAN+rVV10 gave the saddles' heights over their two ends within 0.008 eV of this program's on average (1.0% of their mean size), and 0.04 eV at worst."], "outcome": "The top is a saddle that was converged on DFT's forces, with a negative curvature along its mode. DFT relaxations from its two sides gave the structures before and after it. Those could stop at 0.05 eV/Å, so either may be a shelf and no true minimum. The saddle's mode hardly changes the reacting Si–H distance, so it's mainly another motion, such as a turn, a slide or an approach to the slab.", "top_above_the_reactants_eV": {"covered": {"rev-vdW-DF2": 1.11, "r²SCAN+rVV10": 1.25, "optB88-vdW": 1.25, "RPBE": 1.96, "range": "0.85 eV, 61% of their mean size (0.14 eV without RPBE)"}, "clean": {"rev-vdW-DF2": 0.14, "r²SCAN+rVV10": 0.14, "optB88-vdW": 0.21, "RPBE": 0.43}}, "top_above_the_free_molecule_eV": {"covered": {"rev-vdW-DF2": 0.78, "r²SCAN+rVV10": 0.92, "optB88-vdW": 0.74, "RPBE": 2.15, "range": "1.41 eV, 123% of their mean size (0.18 eV without RPBE)", "signs": "agree"}, "clean": {"rev-vdW-DF2": -0.26, "r²SCAN+rVV10": -0.26, "optB88-vdW": -0.3, "RPBE": 0.64}}, "rise_of_the_top_from_the_clean_face_eV": {"rev-vdW-DF2": 1.04, "r²SCAN+rVV10": 1.18, "optB88-vdW": 1.03, "RPBE": 1.51, "range": "0.48 eV, 40% of their mean size (0.15 eV without RPBE)", "signs": "agree"}, "rates": {"about": "By transition-state theory, at kT/h over the highest in free energy of the top and the two sides, with no tunnelling, diffusion or count of equivalent paths. Where two fragments meet, a constant is per site, and is to be multiplied by both coverages. The adsorbate's atoms vibrate harmonically on a rigid slab, with imaginary modes and those under 50 cm⁻¹ raised to that, which understates the entropy of what is loosely bound. They leave out the layer's own vibrations and the entropy of its arrangements. The products apart have no energy here, so no rise to them is counted.", "°C": [200, 300, 400], "forward": {"rev-vdW-DF2_zero_point_change_to_the_top_eV": -0.05, "rev-vdW-DF2_prefactor_over_the_top_at_300_°C_per_s": "5.0e+11", "log10_rate_constant_per_s": {"rev-vdW-DF2": [0.4, 2.4, 3.8], "r²SCAN+rVV10": [-1.1, 1.2, 2.7], "optB88-vdW": [-1.1, 1.2, 2.8], "RPBE": [-8.6, -5.0, -2.5], "range": [9.0, 7.4, 6.3], "range_without_RPBE": [1.5, 1.2, 1.1]}}, "from_the_gas": {"about": "Of an ideal gas that is trapped at every collision, and then either leaves or takes this step, on 15 sites a nm². It assumes a free way to where the path begins, which may be a ready hole in the layer, so the real chance may be orders of magnitude lower.", "collisions_per_site_and_s_at_10_Pa": [6900.0, 6300.0, 5800.0], "log10_chance_per_collision_if_the_way_in_is_free": {"rev-vdW-DF2": [-12.7, -11.1, -10.0], "r²SCAN+rVV10": [-14.2, -12.4, -11.0], "optB88-vdW": [-12.2, -10.7, -9.7], "RPBE": [-27.3, -23.2, -20.3], "range": [15.1, 12.5, 10.6], "range_without_RPBE": [2.0, 1.7, 1.3]}}}, "in_rev-vdW-DF2": {"apart": {"SiHCl3*": "it lies clear of the slab", "H*": "H to 1 Nb and 1 Si"}, "along_the_path": {"before": {"eV_against_the_top_on_the_structures_mesh": -0.05, "parting_Si2–H3_Å": 1.5, "bonded": "no bond to the slab"}, "top": {"eV_against_the_top_on_the_structures_mesh": 0.0, "parting_Si2–H3_Å": 1.54, "bonded": "H to 1 Nb"}, "after": {"eV_against_the_top_on_the_structures_mesh": -0.76, "parting_Si2–H3_Å": 2.29, "bonded": "Si to 1 Nb; H to 1 Nb and 1 Si"}}, "at_the_top": {"bonds_to_the_slab_Å": {"H3–Nb(s)": [2.11]}, "own_bonds_Å": {"Cl1–Si2": 2.05, "Si2–H3": 1.54, "Si2–Cl4": 2.06, "Si2–Cl5": 2.06}, "bader_charge_e": -0.14, "bader_charges_e": {"Cl1": -0.73, "Si2": 2.68, "H3": -0.63, "Cl4": -0.74, "Cl5": -0.72}, "work_function_eV": {"the_layer_alone": 3.68, "with_it": 3.97}, "wavenumbers_cm-1": "44i 51 63 71 82 89 168 182 204 392 460 532 563 827 1747", "to_the_nearest_spectators_Å": ["Cl1–H(l) 2.71", "Cl4–H(l) 2.73", "Cl5–H(l) 2.78"], "structure_Å": "Cl1 0.00 0.00 2.43; Si2 1.18 -1.63 2.05; H3 1.81 -1.80 0.65; Cl4 0.22 -3.34 2.67; Cl5 2.80 -1.39 3.31; Nb(s) 1.33 -1.81 -1.40; H(l) -2.16 -1.01 1.15; H(l) -2.15 -3.31 1.32; H(l) 3.52 0.36 1.28"}}, "notes": ["On the clean face, the saddle's mode hardly changes the reacting Si–H distance, so it's mainly another motion, such as a turn, a slide or an approach to the slab.", "In RPBE the reactant lies above the free molecule at this structure, so barriers and rates from that state mean little there."], "doubts": ["Some of these results are doubtful; see the notes after them."], "notes_on_the_results": {"doubts": ["SiHCl3*, with the layer, moves an atom of the slab by about 1.44 Å, so it doesn't simply lie on the face as that was cut.", "In rev-vdW-DF2 3 of 5 starts of SiHCl3* on the clean face didn't stay as they were. The lowest of those became SiCl3* + H*, 0.62 eV below the given state, which may be short-lived.", "H*, with the layer, moves an atom of the slab by about 1.4 Å, so it doesn't simply lie on the face as that was cut.", "The top, with the layer, moves an atom of the slab by about 1.76 Å, so it doesn't simply lie on the face as that was cut."]}, "run_times": ["a search for a fragment's layers with the learned potential PET-MAD (167 atoms): 6,294 s on 16 vCPUs (AMD EPYC).", "anneals by molecular dynamics, and relaxations with a learned potential, and not DFT (135 atoms): 96 s on one shared H100.", "relaxations with a learned potential, and not DFT (135 atoms): 2 s on one shared H100.", "rev-vdW-DF2 relaxation of a slab in our DFT code, 5 runs (135 atoms): 147 to 410 s each on 16 vCPUs (AMD EPYC, Intel Xeon).", "rev-vdW-DF2 single point on a slab in our DFT code, with a search for lower electronic states, 3 runs (135 to 140 atoms): 59 to 428 s each on 16 vCPUs (AMD EPYC, Intel Xeon).", "a search for a fragment's poses with the learned potential PET-MAD (92 atoms): 611 s on 16 vCPUs (AMD EPYC).", "a search for a step's saddles with the learned potential PET-MAD, 2 runs (92 to 140 atoms): 1,451 to 2,479 s each on 16 vCPUs (AMD EPYC).", "a search for a fragment's poses among spectators with the learned potential PET-MAD (140 atoms): 1,078 s on 16 vCPUs (AMD EPYC).", "rev-vdW-DF2 search for a saddle and its ends in our DFT code, with the learned potential PET-MAD choosing the steps (140 atoms): 2,578 s on 16 vCPUs (Intel Xeon).", "r²SCAN+rVV10 single point on a slab in our DFT code, with a search for lower electronic states, 2 runs (135 to 140 atoms): 246 to 258 s each on 16 vCPUs (AMD EPYC, Intel Xeon).", "optB88-vdW single point on a slab in our DFT code, with a search for lower electronic states, 2 runs (135 to 140 atoms): 78 to 107 s each on 16 vCPUs (AMD EPYC, Intel Xeon).", "RPBE single point on a slab in our DFT code, with a search for lower electronic states, 2 runs (135 to 140 atoms): 64 to 111 s each on 16 vCPUs (AMD EPYC, Intel Xeon).", "rev-vdW-DF2 force constants of an adsorbate by finite differences in our DFT code (140 atoms): 443 s on 16 vCPUs (AMD EPYC)."]}